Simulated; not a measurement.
{"fragment": "CH3CC", "formula": "C3H3", "face": "Ru(0001)", "about": "Part of a network of reactions for the thermal atomic layer deposition of Ru on itself. The slab was cut from the crystal at rev-vdW-DF2's lattice (a = 2.711, c = 4.276 Å), and is 6.4 Å thick, with its lowest 50% of atoms held. In rev-vdW-DF2's tests of this slab with Cl, CO and an adatom, a finer k-mesh than the energies' moved an energy of adsorption by up to 0.01 eV (0.5%), a wider cell (where the site was the same) by 0.01 eV (0.6%), and more held layers by 0.07 eV (3.3%), where the percentages are of those energies' mean size.", "method": "Plane-wave PAW DFT. rev-vdW-DF2 made the structures and vibrations, from starts that learned potentials proposed, and r²SCAN+rVV10, optB88-vdW and RPBE are single points on those structures. optB88-vdW is close kin to rev-vdW-DF2, so their agreement shows little, and RPBE has no dispersion, so it binds large fragments too weakly. A star marks what is adsorbed. Each fragment is alone in its cell on a clean face, where a film that grows is crowded and rough. Energies are electronic, with no zero-point energy unless they say so. The slab is Ru64, with its lowest 32 atoms held, in a cell of 1.02 nm² by 22.5 Å, with a dipole correction. Its k-mesh is 2×2 shifted for structures and 3×3 shifted for energies, which are extrapolated from a Gaussian smearing of 0.2 eV. Each energy had a search for lower electronic states. rev-vdW-DF2's also tested for a magnet, and the other methods have spin only where it found one. Free molecules and solids were relaxed in rev-vdW-DF2 too, in cells and meshes of their own, and each method has one cutoff for them and the slab. Atoms count as bonded within 1.22 times the sum of their covalent radii plus 0.1 Å, and hollows of different stacking aren't told apart. Wavenumbers are with the slab held still, so by the reduced mass the stretch of a bond to one of its atoms is too low, by up to about half where that atom is much the lighter.", "search": "The learned potential PET-MAD relaxed 48 starts, which were made by docking it at random sites. It then tried 32 changes to the lowest. Another learned potential relaxed 96 more starts. DFT relaxed 4 of the proposed structures.", "known_errors": ["Against 9 binding energies of H, O and small molecules on Ru, Rh and Ir, derived from measurements, the mean absolute error was 0.33 eV (29% of the mean size) in rev-vdW-DF2, 0.49 (43%) in r²SCAN+rVV10, 0.33 (29%) in optB88-vdW and 0.29 (25%) in RPBE. In rev-vdW-DF2, all of them were too strong. RPBE's error is mostly that of NH₃ and two alkanes, which it binds too weakly or not at all. In rev-vdW-DF2, 7 differences between them of over 0.2 eV (0.61 on average) were 25% off, and 100% had the right sign. So rev-vdW-DF2 missed our pass mark (0.2 eV and 25%, with differences under 50% off and 85% right in sign). Trends between faces are barely tested. No measured case had a halogen, a precursor or a large ligand, or was on Mo or a compound.", "A random 75 early fragments were searched again, about three times as hard and from another seed. In rev-vdW-DF2 that found a state over 0.1 eV lower (3% of a mean formation energy) in 6 of them, by at most 0.8 eV. The larger ones among them had had about 50 to 65 starts on PET-MAD, where later ones have 112."], "formation_energy_eV": {"reaction": "3 CH4(g) → CH3CC* + 4.5 H2(g)", "rev-vdW-DF2": 2.23, "r²SCAN+rVV10": 2.45, "optB88-vdW": 2.34, "RPBE": 3.24, "range": "1.01 eV, 39% of their mean size (0.22 eV without RPBE)", "signs": "agree"}, "in_rev-vdW-DF2": {"bonded": "C to 3 Ru (×2)", "bonds_to_the_slab_Å": {"C1–Ru(s)": [1.97, 2.08, 2.08], "C2–Ru(s)": [2.22, 2.22, 2.38]}, "own_bonds_Å": {"C1–C2": 1.39, "C2–C3": 1.5, "C3–H4": 1.1, "C3–H5": 1.1, "C3–H6": 1.1}, "bader_charge_e": -0.7, "bader_charges_e": {"C1": -0.53, "C2": -0.32, "C3": 0.06, "H4": 0.03, "H5": 0.03, "H6": 0.02}, "work_function_eV": {"clean": 5.3, "with_it": 4.89}, "d_band_centre_of_the_bonded_atoms_when_clean_eV": -1.46, "largest_move_of_a_slab_atom_Å": 0.13, "wavenumbers_cm-1": "109 123 141 254 325 335 400 562 901 965 1024 1332 1347 1411 1422 2928 2991 3016", "poses_and_their_eV_above_it_on_the_structures_mesh": [["C to 3 Ru (×2)", 0.0], ["C to 3 Ru; C to 2 Ru", 0.25]], "structure_Å": "C1 0.00 0.00 1.25; C2 -1.15 0.67 1.66; C3 -1.66 0.96 3.04; H4 -0.92 1.58 3.58; H5 -1.80 0.02 3.59; H6 -2.61 1.50 3.03; Ru(s) -1.48 -0.82 0.04; Ru(s) -0.02 1.69 0.04; Ru(s) 1.39 -0.80 0.09; Ru(s) -2.68 1.55 0.05"}, "run_times": ["a search for a fragment's poses with the learned potential PET-MAD (70 atoms): 164 s on 16 vCPUs (AMD EPYC).", "relaxations with a learned potential, and not DFT (70 atoms): 12 s on one shared H100.", "rev-vdW-DF2 relaxation of a slab, 5 runs (64 to 70 atoms): 29 to 151 s each on 16 vCPUs (AMD EPYC).", "rev-vdW-DF2 single point on a slab, with a search for lower electronic states, 3 runs (64 to 70 atoms): 16 to 310 s each on 16 vCPUs (AMD EPYC).", "r²SCAN+rVV10 single point on a slab, with a search for lower electronic states, 2 runs (64 to 70 atoms): 113 to 130 s each on 16 vCPUs (AMD EPYC).", "optB88-vdW single point on a slab, with a search for lower electronic states, 2 runs (64 to 70 atoms): 32 to 39 s each on 16 vCPUs (AMD EPYC).", "RPBE single point on a slab, with a search for lower electronic states, 2 runs (64 to 70 atoms): 24 to 30 s each on 16 vCPUs (AMD EPYC).", "rev-vdW-DF2 force constants of an adsorbate by finite differences in the DFT code (70 atoms): 380 s on 16 vCPUs (AMD EPYC)."]}